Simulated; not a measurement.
{"formula": "Fr3CoBr5", "space_group": "I4/mcm", "property": "band gap", "method": {"name": "HSE06, without phonons or spin–orbit coupling, but for the values that name the coupling", "program": "dft", "known_error": "In our tests on 44 magnetic insulators of 3d metals, HSE06 missed the measured gap, mostly an edge of absorption, by 0.7 eV on average, and was usually too wide."}, "notes": ["The least direct gap is taken within one spin.", "Excitations within a partly filled d shell can absorb light far below this gap.", "That is with the moments along c, and is only an estimate, since a magnet's band edges may be other states in the two methods.", "Coordinates of k are in the reciprocal axes of the conventional cell.", "The remaining notes are on the crystal's structure and ground state.", "Nearly all the compounds of Fr from which the hull is built are copies of like elements' compounds, so a missing competing phase is likelier than usual.", "r²SCAN+U+rVV10 can choose the wrong magnetic order, or give one to a crystal that really has none."], "caution": "The crystal's structure or ground state is in some doubt; see the notes after the results.", "values": {"band_gap_eV": 4.06, "gap_type": "between opposite spins", "valence_top_at": "Γ", "conduction_bottom_at": "zone-boundary point k = (0, 0, 1)", "least_direct_gap_eV": 4.11, "least_direct_gap_at": "zone-boundary point k = (0, 0, 1)", "band_gap_with_spin_orbit_eV": 3.89, "sizes_of_the_largest_moments_within_atomic_spheres_μB": {"Co": 2.61}}, "structure": {"cell": {"a": 9.655, "c": 15.264}, "sites": [["Fr", "4a", 0, 0, 0.25], ["Fr", "8h", 0.1586, 0.6586, 0], ["Co", "4b", 0, 0.5, 0.25], ["Br", "4c", 0, 0, 0], ["Br", "16l", 0.1438, 0.6438, 0.3417]], "relaxed_in": "r²SCAN+U+rVV10 (U = 2.3 eV on Co)", "starting_structure": "a guess, made by putting other elements into another crystal's structure, with its cell estimated from like compounds, by learned potentials and a fit to DFT's volumes"}, "ground_state": {"method": "r²SCAN+U+rVV10", "program": "dft", "energy_above_hull_meV_per_atom": 2, "band_gap_eV": 3.1, "band_gap_with_spin_orbit_eV": 2.93, "magnetic_order": "ferromagnetic", "kind_of_order_is_decided_in_this_method": false}, "notes_on_the_results": {"notes": ["The valence top is in the majority spin, and the conduction bottom in the other.", "The gap with spin–orbit coupling is HSE06's, less the 0.17 eV that the coupling takes from the gap in r²SCAN+U+rVV10 on this structure.", "The remaining notes are on the crystal's structure and ground state.", "The magnetic order is undecided, since the lowest states are too close to rank with confidence.", "The gap depends on the order: in r²SCAN+U+rVV10 and on the same k-points, another state, with opposed spins and no net moment, has a gap that is 0.08 eV wider."]}, "run_times": {"this_property": ["HSE06 single point with band energies (18 atoms, 2×2×2 k-mesh, bands at 2 k-points, spin-polarised): 32 s on 32 vCPUs (Intel Xeon)."]}}